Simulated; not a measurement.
{"formula": "YCrO4F", "space_group": "C2/m", "property": "electric field gradients and quadrupole couplings", "method": {"name": "r²SCAN", "program": "dft", "known_error": "In our tests on 74 crystals, 83 quadrupole couplings of various elements lay typically 10% from the measured ones, and within 25% four times in five, though small ones can be far off."}, "notes": ["The gradients are for atoms at rest. Vzz is the tensor's principal value of largest size. A coupling is the size of eQVzz/h, for the isotope's tabulated quadrupole moment Q (Stone, IAEA, INDC(NDS)-0833, 2021). A site's number counts its element's sites in the structure's order.", "The remaining notes are on the crystal's structure and ground state.", "In a chromate or an alkali metal's vanadate, the gap in r²SCAN can be too wide, as four were by 15 to 23% in our tests."], "caution": "Some of these results are doubtful; see the notes after them.", "values": {"sites": {"Y": {"Vzz_1e21_V_per_m2": -4.41, "asymmetry": 0.37}, "Cr": {"Vzz_1e21_V_per_m2": 3.26, "asymmetry": 0.7, "isotope": "53Cr", "quadrupole_coupling_size_MHz": 11.8, "highest_NQR_line_MHz": 6.37}, "O1": {"Vzz_1e21_V_per_m2": -3.3, "asymmetry": 0.97, "Vzz_axis": "at 87° to its shortest bond (to Cr)", "isotope": "17O", "quadrupole_coupling_size_MHz": 2.04, "highest_NQR_line_MHz": 0.543}, "O2": {"Vzz_1e21_V_per_m2": 3.22, "asymmetry": 0.98, "isotope": "17O", "quadrupole_coupling_size_MHz": 1.99, "highest_NQR_line_MHz": 0.529}, "O3": {"Vzz_1e21_V_per_m2": 4.46, "asymmetry": 0.84, "Vzz_axis": "towards a neighbouring Cr", "isotope": "17O", "quadrupole_coupling_size_MHz": 2.76, "highest_NQR_line_MHz": 0.75}, "F": {"Vzz_1e21_V_per_m2": 3.09, "asymmetry": 0.45}}}, "structure": {"cell": {"a": 9.204, "b": 7.156, "c": 6.625, "beta": 106.63}, "sites": [["Y", "4i", 0.2046, 0, 0.1053], ["Cr", "4i", 0.3499, 0, 0.7225], ["O", "4i", 0.2594, 0, 0.476], ["O", "4i", 0.4697, 0, 0.2462], ["O", "8j", 0.1983, 0.3185, 0.153], ["F", "4i", 0.0143, 0, 0.8197]], "relaxed_in": "r²SCAN", "starting_structure": "a calculated one from the Alexandria database"}, "ground_state": {"method": "r²SCAN", "program": "dft", "energy_above_hull_meV_per_atom": 4, "magnetic_order": "none"}, "notes_on_the_results": {"notes": ["By Löwdin's projections, O1's p orbital along the axis of Vzz holds 1.61 electrons, and the two across it 1.53 each on average; O2's p orbital along the axis of Vzz holds 1.50 electrons, and the two across it 1.60 each on average; O3's p orbital along the axis of Vzz holds 1.51 electrons, and the two across it 1.65 each on average. These counts move charge from anions to cations, so they compare only between sites with like neighbours, and to about 0.03 electron. In our tests an imbalance of under 0.2 electron followed the gradient poorly.", "Where the asymmetry is near 1, Vzz's sign and axis say little."]}, "run_times": {"this_property": ["r²SCAN single point with electric field gradients (14 atoms, 192 k-points): 18 s on 4 vCPUs (AMD EPYC).", "r²SCAN single point (14 atoms, 192 k-points): 17 s on 4 vCPUs (AMD EPYC).", "Together these used 2.3 vCPU-minutes."]}}